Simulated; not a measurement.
{"formula": "Co4Ni3", "space_group": "P6_3/m", "property": "orbital make-up of the electronic states", "method": {"name": "r²SCAN, with Löwdin's projections of the states", "program": "our DFT code", "known_error": "In our tests on 61 crystals, our DFT code and VASP agreed within 0.05 eV on a centre and 1 point on a share nine times in ten, but another choice of orbitals often changes a share by 10 to 60% of itself, and typically moves a centre by 0.1 eV, or by 0.3 for an early metal's d and 0.7 for a metal's p."}, "notes": ["Our DFT code projects the states on free atoms' orbitals, made orthogonal by Löwdin's method, and our own script averages over energy, so counts and shares are approximate.", "A shell's centre is the mean energy of the middle 80% of its filled states, over all its element's atoms, and its marks are the means around their 10% and 90% points. Its count includes its share of the bonds, so a formally empty shell has one too.", "Energies are from the Fermi level, and states are counted down to −12 eV. A shell may have gaps between its marks, so its centre is a mean and needn't be a level. Weight in a distant band can pull a mark far out, and the centre too.", "Densities of states are of both spins, and are converged to about 5%, except beside narrow peaks and in dips. Those at the Fermi level are averaged over about 0.1 eV, so beside a steep edge they take in its tail.", "The rest of the states lies in shells that aren't named, such as most elements' outer s, or in no orbital, as between the atoms. Most metals' empty p shells aren't projected on, so their neighbours' counts and shares take in part of that weight.", "The remaining notes are on the crystal's structure and ground state.", "r²SCAN puts the magnetic metals Cr, Fe and Co too low in energy beside many of their compounds, so one that has been made can seem unstable, most of all where that element is among its competing phases.", "r²SCAN can give a metal moments that are too large, or that the real one lacks, and can choose the wrong order."], "structure": {"cell": {"a": 6.553, "c": 3.988}, "sites": [["Co", "2c", "1/3", "2/3", 0.25], ["Co", "6h", 0.4772, 0.0951, 0.25], ["Ni", "6h", 0.0484, 0.8116, 0.25]], "relaxed_in": "r²SCAN", "starting_structure": "a calculated one from the Alexandria database"}, "values": {"filled_shells": {"Co 3d": {"electrons_per_atom": 7.8, "centre_eV": -2.87, "lower_mark_eV": -5.0, "upper_mark_eV": -0.9}, "Ni 3d": {"electrons_per_atom": 8.8, "centre_eV": -2.52, "lower_mark_eV": -4.5, "upper_mark_eV": -1.0}}, "states_at_the_fermi_level_per_eV_per_atom": 0.73, "mean_states_per_eV_per_atom_in_ranges_from_the_fermi_level": {"−1.5 to 0 eV": 1.31, "−0.3 to 0 eV": 0.78, "0 to 0.3 eV": 0.93, "0 to 1.5 eV": 1.01}, "shares_at_the_fermi_level_percent": {"Co 3d": 46, "Ni 3d": 41, "the rest": 13}, "states_at_the_fermi_level_per_eV_per_atom_of_its_element": {"Co 3d": 0.59, "Ni 3d": 0.7}}, "ground_state": {"method": "r²SCAN", "program": "our DFT code", "energy_above_hull_meV_per_atom": 30, "magnetic_order": "ferromagnetic"}, "notes_on_the_results": {"notes": ["Within 1.5 eV of the Fermi level the density of states, per eV and atom and averaged over about 0.1 eV, is highest (3.34) at the lower end of that range. Within 1.5 eV of the Fermi level it is lowest (0.38) at the upper end of that range."]}, "run_times": {"this_property": ["Our DFT code, r²SCAN single point with density of states (14 atoms, 324 k-points, 2,448-point k-mesh for the density of states, spin-polarised): 70 s on 16 vCPUs (AMD EPYC)."]}}